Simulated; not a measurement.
{"formula": "NaCu2SnF8", "space_group": "Cmmm", "property": "magnetic ground state among collinear orders", "method": {"name": "r²SCAN", "program": "dft", "known_error": "On oxides and halides that come out as metals without a U in our tests, it told rightly whether a magnet has a net moment or is an antiferromagnet in 25 of 44, and gave moments to 32 of 38 that have no magnetic order. Its competing phases and elements may have used any of our builds. Put on one zero, their energies agreed within 0.13 meV per atom in nine of ten, but about one magnetic run in fifty ended in another state."}, "notes": ["The moments are spins alone, and a site's is that within a sphere whose radius is about 0.4 of its atom's shortest bond.", "A label such as F1 counts that element's sites, in the structure's order.", "The values with spin–orbit coupling rest on a further run, with no atom moved and the spins started along c. All the others leave it out.", "Without a U, r²SCAN can turn an insulating oxide or halide with moments into a metal.", "r²SCAN can give a metal moments that are too large, or that the real one lacks, and can choose the wrong order."], "caution": "Some of these results are doubtful; see the notes after them.", "structure": {"cell": {"a": 6.738, "b": 7.234, "c": 6.522}, "sites": [["Na", "2a", 0, 0, 0], ["Cu", "4l", 0, 0.5, 0.2368], ["Sn", "2d", 0, 0, 0.5], ["F", "4g", 0.3168, 0, 0], ["F", "4h", 0.3033, 0, 0.5], ["F", "8n", 0, 0.1884, 0.2839]], "relaxed_in": "r²SCAN", "starting_structure": "a calculated one from the Alexandria database"}, "values": {"magnetic_order": "ferromagnetic", "kind_of_order_is_decided_in_this_method": false, "net_moment_μB_per_formula_unit": 1.0, "magnetisation_T": 0.073, "site_moments_μB": {"Cu": 0.43, "F1": 0.05}, "spin_polarisation_at_fermi_level_percent": -100, "whole_band_gap_of_the_insulating_spin_eV": 1.78, "with_spin_orbit": {"sizes_of_spin_moments_μB": {"Cu": 0.42}, "net_spin_moment_μB_per_formula_unit": 0.99}, "without_it_on_the_same_k_points": {"sizes_of_spin_moments_μB": {"Cu": 0.43}, "net_spin_moment_μB_per_formula_unit": 1.0}, "list_of_orders": [{"order": "parallel spins", "energy_meV_per_magnetic_atom": 0}, {"order": "spins opposed in none of the Cu–Cu pairs at 3.09 Å, none at 3.43 Å and half at 4.94 Å", "energy_meV_per_magnetic_atom": 0.3}, {"order": "spins opposed in none of the Cu–Cu pairs at 3.09 Å, none at 3.43 Å and all at 4.94 Å", "energy_meV_per_magnetic_atom": 0.3}, {"order": "spins opposed in all of the Cu–Cu pairs at 3.09 Å, none at 3.43 Å and half at 4.94 Å", "energy_meV_per_magnetic_atom": 6.9}]}, "ground_state": {"method": "r²SCAN", "program": "dft", "energy_above_hull_meV_per_atom": 78}, "notes_on_the_results": {"notes": ["By their coarse meshes of k-points, the list's energies can be several meV off.", "The polarisation is averaged over about 0.1 eV, and is negative since it favours the minority spin.", "The magnetic order is undecided, since the lowest states are too close to rank with confidence. One of them has opposed spins and no net moment, and the values are for another.", "This is the lowest state found from 13 collinear starts. The list's distances and energies, per Cu, are from rougher runs with fewer k-points, on the structure relaxed from parallel spins. With the full k-points, and relaxed only where that promised a gain, the best other state lies 0.3 meV per Cu higher. The list leaves out further states, from +7.1 up.", "The ground state's Fermi level lies about 0.2 eV above a gap of about 0.5 eV, with 1 electron between them for every 12 atoms, and about 0.3 eV below a gap of about 0.4 eV, with 1 hole between them for every 12 atoms. It is a half-metal, with its gap in the majority spin."]}}